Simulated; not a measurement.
{"formula": "LaRu2PN", "space_group": "Cmcm", "property": "relaxed structure and formation energy", "method": {"name": "r²SCAN", "program": "dft", "known_error": "On compounds other than oxides and halides in our tests, it missed measured formation enthalpies by 0.06 eV per atom and volumes by 1.6% on average. Its competing phases and elements may have used any of our builds. Put on one zero, their energies agreed within 0.13 meV per atom in nine of ten, but about one magnetic run in fifty ended in another state."}, "notes": ["A learned potential took the relaxation's first steps, and DFT finished it. No distortion of lower symmetry was looked for, except any that an order of spins or orbitals brings, so the crystal may be unstable against one.", "The hull is built from a list of measured and predicted phases of these elements, in the same method. Most of those were relaxed by a learned potential and then loosely by DFT, which in a few left the potential's cell as it was.", "In our tests the cohesive energies of 22 transition metals missed by 0.4 eV per atom on average, and a compound carries its elements' errors in proportion.", "The states at the Fermi level are averaged over about 0.1 eV.", "Our list of phases has no other structure of this formula, so none was compared."], "values": {"formation_energy_eV_per_atom": -0.895, "energy_above_hull_meV_per_atom": 188, "cohesive_energy_eV_per_atom": 5.83, "band_gap_eV": 0.0, "states_at_fermi_level_per_eV_per_atom": 0.59, "unenhanced_sommerfeld_coefficient_mJ_per_K2_per_mol_of_atoms": 1.39, "density_g_per_cm3": 8.43, "volume_Å3_per_atom": 15.2, "magnetic_order": "none", "dimensions_of_bonding": 3, "is_polar": false, "nearest_neighbours_Å": {"Ru–N": 1.94, "Ru–P": 2.44, "La–N": 2.65}, "neighbours": {"La": "4 N at 2.65 Å, 3 P (1 at 3.06 and 2 at 3.20 Å), 10 Ru (4 at 3.20, 4 at 3.35 and 2 at 3.53 Å) and 4 La (2 at 3.68 and 2 at 3.80 Å)", "Ru": "1 N at 1.94 Å, 3 P (1 at 2.44 and 2 at 2.45 Å), 3 Ru (2 at 2.75 and 1 at 2.79 Å) and 5 La (2 at 3.20, 2 at 3.35 and 1 at 3.53 Å) [RuNP₃ tetrahedron, angles 102 to 112°]", "P": "6 Ru (2 at 2.44 and 4 at 2.45 Å) and 3 La (1 at 3.06 and 2 at 3.20 Å)", "N": "2 Ru at 1.94 Å (180° apart) and 4 La at 2.65 Å"}, "lowest_mixture_of_other_formulas": [{"formula": "LaRuPN", "space_group": "P4/nmm", "share_of_atoms": 0.8, "formation_energy_eV_per_atom": -1.353, "structure_is_from": "Alexandria"}, {"formula": "Ru", "share_of_atoms": 0.2}], "energy_above_that_mixture_meV_per_atom": 188}, "structure": {"cell": {"a": 3.805, "b": 11.257, "c": 7.098}, "sites": [["La", "4c", 0, 0.4571, 0.25], ["Ru", "8f", 0, 0.1688, 0.0535], ["P", "4c", 0, 0.7287, 0.25], ["N", "4a", 0, 0, 0]], "relaxed_in": "r²SCAN", "before_relaxation": {"source": "a calculated one, made by putting other elements into a structure from the Materials Project or the Crystallography Open Database and relaxing it with the learned potential PET-OMat", "space_group": "Cmcm", "cell": {"a": 3.838, "b": 11.248, "c": 7.107}, "sites": [["La", "4c", 0, 0.4554, 0.25], ["Ru", "8f", 0, 0.1682, 0.0529], ["P", "4c", 0, 0.7295, 0.25], ["N", "4a", 0, 0, 0]]}}, "notes_on_the_results": {"notes": ["Through its 3 P and 4 N, La shares faces with 2 La, edges with 2 La and 10 Ru, and corners with 8 La and 6 Ru. Through its 3 P and 1 N, Ru shares edges with 5 La and 3 Ru, and corners with 3 La and 10 Ru (Ru–P/N–Ru 102 to 180°).", "The formation energy is relative to double hcp La, hcp Ru, black P (measured enthalpies usually start from red P or else from white P, which lies higher) and N₂ molecules.", "No lower state came from starting with parallel or opposed spins."]}, "run_times": {"relaxation_and_ground_state": ["The learned potential PET-MAD, first guess at the structure, which DFT may not use (10 atoms): 13 s on 4 vCPUs (Intel Xeon).", "r²SCAN single point, 9 runs (10 atoms): from 9 s (300 k-points, light settings) to 34 s (240 k-points, spin-polarised, light settings) on 4 vCPUs (AMD EPYC), summing to 3.2 min.", "r²SCAN single point, 3 runs (spin-polarised, light settings): from 9 s (10 atoms, 240 k-points) to 14 s (20 atoms, 150 k-points) on 16 vCPUs (AMD EPYC), summing to 35 s.", "r²SCAN relaxation (10 atoms, 240 k-points, 6 steps): 11 s on 16 vCPUs (AMD EPYC).", "r²SCAN single point with band energies (10 atoms, 300 k-points, bands at 244 k-points): 12 s on 16 vCPUs (AMD EPYC).", "Together these used 29 vCPU-minutes."]}}